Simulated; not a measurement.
{"formula": "LuWO4Cl", "space_group": "C2/m", "property": "effective masses", "method": {"name": "r²SCAN without spin–orbit coupling or phonons, as the bare bands' conductivity masses, averaged over each edge's carriers at 300 K", "program": "The DFT code and BoltzTraP2 26.3.1", "known_error": "In our tests against HSE06 with spin–orbit coupling, r²SCAN's mean masses were 8% off for the electrons of 12 semiconductors and 13% off for the holes of nine, which were mostly too light."}, "notes": ["A carrier's mass is the harmonic mean over directions.", "The distance to the next band is the least at one k-point, among the states within 0.1 eV of the edge.", "r²SCAN puts lutetium's filled 4f level too high, so it may form the valence top here or mix into it, where a real crystal's doesn't.", "Values are capped at 50 mₑ. A heavier mass is only rough, and the interpolation's noise can make it far too light.", "Coordinates of k are in the reciprocal axes of the conventional cell.", "The remaining notes are on the crystal's structure and ground state.", "In a wide-gap oxide of Ti, V, Nb, Ta, Mo or W, the gap in r²SCAN is typically 0 to 15% below the measured edge of absorption, by our tests."], "caution": "The crystal's structure or ground state is in some doubt; see the notes after the results.", "values": {"electron_mass_mₑ": 1.4, "electron_masses_by_direction_mₑ": {"at 6° from [10−1]": 1.2, "along b": 1.3, "at 22° from the normal to the ab plane": 2.1}, "electron_density_of_states_mass_mₑ": 1.4, "effective_density_of_conduction_states_at_300_K_per_cm3": 4.3e+19, "conduction_bottom_at": "zone-boundary point k = (0, 0, 0.5)", "distance_to_the_next_conduction_band_eV": 0.42, "hole_mass_mₑ": 1.7, "hole_masses_by_direction_mₑ": {"along c": 0.57, "along b": "over 50", "normal to the bc plane": "over 50"}, "hole_density_of_states_mass_mₑ": 9.1, "effective_density_of_valence_states_at_300_K_per_cm3": 6.9e+20, "valence_top_at": "zone-boundary point k = (0.5, 0.5, 0)", "distance_to_the_next_valence_band_eV": 0.23}, "structure": {"cell": {"a": 10.138, "b": 7.152, "c": 6.802, "beta": 108.02}, "sites": [["Lu", "4i", 0.2224, 0, 0.1152], ["W", "4i", 0.3633, 0, 0.7336], ["O", "4i", 0.2976, 0, 0.4628], ["O", "4i", 0.4532, 0, 0.1903], ["O", "8j", 0.2019, 0.306, 0.1578], ["Cl", "4i", 0.0104, 0, 0.7668]], "relaxed_in": "r²SCAN", "starting_structure": "a calculated one from the Open Quantum Materials Database"}, "ground_state": {"method": "r²SCAN", "program": "dft", "energy_above_hull_meV_per_atom": 5, "magnetic_order": "none"}, "notes_on_the_results": {"notes": ["Holes, whose edge lies at the zone-boundary point k = (0.5, 0.5, 0): 0.57 mₑ along c, 110 along b and 190 normal to the bc plane, with a harmonic mean of 1.70. Their density-of-states mass, with all bands and valleys, is 9.11 mₑ. At the edge's own wavevector, the next band lies 0.49 eV lower. Among the states within 0.1 eV of the edge, that vertical distance falls to about 0.23 eV.", "The remaining notes are on the crystal's structure and ground state.", "The crystal lies 5 meV per atom above another structure of this formula, one from the Materials Project in space group P-1."]}, "run_times": {"this_property": ["r²SCAN single point with band energies, 5 runs (14 atoms, 48 k-points): from 6 s (bands at 72 k-points) to 41 s (bands at 320 k-points) on 16 vCPUs (Intel Xeon), summing to 98 s.", "BoltzTraP2, band interpolation and Boltzmann transport (14 atoms, 5 bands, 578 irreducible k-points): 6 s on 4 vCPUs (AMD EPYC).", "Together these used 27 vCPU-minutes."]}}